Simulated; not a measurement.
{"formula": "YRh2Si2", "space_group": "I4/mmm", "property": "surface energy and work function", "of": {"face": "(0 0 1)", "termination": "half a plane of Y, with Si at 1.22 Å beneath it as cut"}, "method": {"name": "r²SCAN on a slab", "program": "dft", "known_error": "In our r²SCAN tests, work functions were 0.2 eV too low on average and up to 0.7 (37 faces of 16 crystals), and five elements' mean surface energies within 21% of measurement; compounds' are untested."}, "notes": ["The surface stress is rough: in our test on one face of a metal, it went from 0.8 to 1.9 N/m with the mesh and the thickness.", "The cut leaves half of one plane on each side, and a face that ends in a whole plane can have very different values.", "The cut breaks 24.5 Y–Rh (3.21 Å), 24.5 Y–Si (3.11 Å) and 6.1 Si–Si (2.44 Å) bonds per nm², for the two new faces together.", "The slab is bare and stoichiometric. A learned potential (PET-OMat) chose its cut and starting positions, from which r²SCAN relaxed it. A reconstruction may have been missed, and no other thickness was tried."], "values": {"surface_energy_J_per_m2": 1.75, "work_function_eV": 2.8, "tensile_surface_stress_averaged_over_directions_N_per_m": 0.6, "outer_atoms_move_out_from_slab_middle_A": {"Y": -0.36}}, "structure": {"cell": {"a": 4.039, "c": 9.961}, "sites": [["Y", "2a", 0, 0, 0], ["Rh", "4d", 0, 0.5, 0.25], ["Si", "4e", 0, 0, 0.3774]], "relaxed_in": "r²SCAN", "starting_structure": "a calculated one from the Materials Project", "slab": {"atoms": 30, "thickness_A": 14.9, "surface_cell": {"a": 4.04, "b": 8.08, "gamma": 90.0}}}, "ground_state": {"method": "r²SCAN", "program": "dft", "energy_above_hull_meV_per_atom": 0, "magnetic_order": "none"}, "notes_on_the_results": {"notes": ["Another cut of this face gives 1.68 J/m², as the mean of its two sides."]}, "run_times": {"this_property": ["The learned potential PET-OMat, first guess at the structure, which DFT may not use (5 atoms): 10 s on 4 vCPUs (AMD EPYC).", "The learned potential PET-OMat, screening and relaxations of candidate slabs, 3 runs (at most 112 atoms): from 33 s (1 face) to 96 s (13 faces) on 16 vCPUs, summing to 2.8 min.", "r²SCAN relaxation in a fixed cell, 5 runs (cell with vacuum): from 11 s (15 atoms, 81 k-points, 5 steps) to 49 s (40 atoms, 36 k-points, 7 steps) on 16 vCPUs (AMD EPYC), summing to 2.9 min.", "r²SCAN single point, 4 runs: from 18 s (5 atoms, 14×14×14 k-mesh) to 81 s (5 atoms, 2,548 k-points) on 4 vCPUs (AMD EPYC), summing to 3.0 min.", "r²SCAN single point, 6 runs: from 14 s (10 atoms, 1,512 k-points) to 93 s (20 atoms, 196 k-points, cell with vacuum) on 16 vCPUs, summing to 4.2 min.", "Together these used 2.9 vCPU-hours.", "These runs were for 5 cuts of its faces together."]}}